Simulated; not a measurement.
{"formula": "V5Pt", "space_group": "C2/m", "property": "Bader charges", "method": {"name": "r²SCAN, with Bader's analysis of the density", "program": "our DFT code", "known_error": "In our tests on over 100 crystals, our DFT code's and VASP's mean charges of an element differed by 0.01 e in the median, and by about 0.3 e at most, in perchlorates, where our DFT code's match a calculation with all the electrons."}, "notes": ["Sites are numbered by element in the order of the structure's list, and are given only where an element's atoms differ by 0.05 e or more.", "A Bader charge is not an oxidation state: in a salt it's usually smaller, and in an alloy it also counts how the atoms share the space.", "Our own script averages the atoms' charges, and gives any maximum of the density on a bond between two like atoms of a non-metal or metalloid to those atoms.", "Electrons between the atoms, as in an electride, count as an atom's unless the density has a maximum there.", "The values leave out spin–orbit coupling."], "values": {"mean_charges_e": {"V": 0.36, "Pt": -1.82}, "charges_of_unlike_sites_e": {"V1": 0.3, "V2": 0.47, "V3": 0.29}, "mean_basin_volumes_Å3": {"V": 11.9, "Pt": 21.0}}, "structure": {"cell": {"a": 9.394, "b": 3.056, "c": 5.924, "beta": 108.53}, "sites": [["V", "2a", 0, 0, 0], ["V", "4i", 0.3273, 0, 0.6714], ["V", "4i", 0.3321, 0, 0.1574], ["Pt", "2c", 0, 0, 0.5]], "relaxed_in": "r²SCAN", "starting_structure": "a calculated one from the Alexandria database"}, "ground_state": {"method": "r²SCAN", "program": "our DFT code", "energy_above_hull_meV_per_atom": 50, "magnetic_order": "none"}, "run_times": {"this_property": ["Our DFT code, r²SCAN single point with Bader charges (6 atoms, 1,152 k-points): 49 s on 4 vCPUs (AMD EPYC)."]}}